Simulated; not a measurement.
{"formula": "Ca3SeS2", "space_group": "P-3m1", "property": "point defect", "of": {"defect": "Ni on Ca's site", "site": ["Ca", "2d", "1/3", "2/3", 0.3255]}, "method": {"name": "r²SCAN supercell at one k-point, searched from several starting structures in PBEsol, corrected for its size, and set against HSE06's band edges", "program": "VASP 6.6.1, with our DFT code for the band edges and the permittivity, and pydefect 0.10.1 for the correction", "known_error": "Twenty-nine levels of Ti to Cu, nearly all in tetrahedral semiconductors, were 0.2 eV from measured ones on average, but both in gaps of over 3.5 eV were 0.8 too high; formation energies were 0.5 eV off for Schottky and Frenkel pairs, nearly all in halides, and a like calculation of neutral oxygen vacancies was 0.8 eV off."}, "notes": ["An electron that might trap itself beside it wasn't sought. Only the nearest neighbours are listed, so longer bonds may be left out.", "The remaining notes are on the crystal's structure and ground state.", "The gap in r²SCAN is typically 20 to 30% too narrow, by our tests."], "caution": "Some of these results are doubtful; see the notes after them.", "structure": {"cell": {"a": 4.083, "c": 10.008}, "sites": [["Ca", "1a", 0, 0, 0], ["Ca", "2d", "1/3", "2/3", 0.3255], ["Se", "1b", 0, 0, 0.5], ["S", "2d", "1/3", "2/3", 0.8372]], "relaxed_in": "r²SCAN", "starting_structure": "a calculated one from the Open Quantum Materials Database"}, "values": {"stable_charges": null, "transition_levels": null, "formation_energy_with_fermi_level_at_valence_band_top_eV": null, "formation_energy_with_fermi_level_in_mid_gap_eV": null}, "ground_state": {"method": "r²SCAN", "program": "our DFT code", "energy_above_hull_meV_per_atom": 7, "magnetic_order": "none"}, "notes_on_the_results": {"notes": ["Charges from +2 to −2 were calculated, in a supercell of 54 atoms whose images lie 12.2 Å apart. There, at one mean-value k-point, away from Γ, VASP relaxed 28 defect structures with PBEsol, and then, with r²SCAN, the best at each charge that the defect held. A relaxation stops, often at its first step in the second functional, once it is predicted to gain under 4 meV more in the first or 8 meV in the second, and that gain is counted. One that runs out of steps may have up to 50 meV left. The size correction (after Kumagai and Oba) uses a static permittivity of 10.9 to 11.0 by axis. Of two sites it is on the one that is lowest at a charge of 0, by 0.30 eV in PBEsol. Its other charges were started only there, and on another site its levels may differ.", "The band edges are HSE06's, by our DFT code, 3.1 eV apart. Aligned by the mean electrostatic potential, HSE06's valence-band top lies 0.34 eV below r²SCAN's, and its conduction-band bottom 0.21 eV above r²SCAN's, whose gap is 2.57 eV with the supercell's settings. Unless it is said below, a deep level stays put while those edges move, so its depth changes by that edge's shift.", "The defect's levels aren't settled, since at a charge of −1 and −2 a run didn't finish or didn't settle.", "The study goes on without counting those runs of the defect, so none of the numbers below is settled. As the Fermi level rises through the gap, the defect's charge goes from +1 to 0, then −1, then −2. (+1/0) lies 0.21 eV above the valence-band top and 2.90 eV below the conduction-band bottom. (0/−1) lies 2.02 eV above the valence-band top and 1.09 eV below the conduction-band bottom. (−1/−2) lies 3.11 eV above the valence-band top and 0.00 eV below the conduction-band bottom.", "At a charge of 0, with two unpaired electrons and 83% of the atoms' spin on one Ni, it has 3 Se at 2.68 Å and 3 S at 2.77 to 2.83 Å, where Ca had 3 S at 2.86 Å and 3 Se at 2.93 Å. At a charge of −1, with one unpaired electron and 92% of the atoms' spin on one Ni, it has 3 Se at 2.34 to 2.39 Å, where Ca had 3 S at 2.86 Å and 3 Se at 2.93 Å (of which 3 S are now 3.91 to 4.00 Å away), and lies 1.4 Å off the site. At a charge of +1, with one unpaired electron and 77% of the atoms' spin on one Ni, it has 2 S at 2.44 Å and 3 Se at 2.51 to 2.65 Å, where Ca had 3 S at 2.86 Å and 3 Se at 2.93 Å (of which 1 S is now 3.17 Å away). At a charge of −2, it has 1 S at 2.20 Å and 2 Se at 2.41 Å, where Ca had 3 S at 2.86 Å and 3 Se at 2.93 Å (of which 1 Se is now 4.12 Å away and 2 S are now 4.03 Å away), and lies 1.5 Å off the site.", "Formation energy, not settled: 1.23 eV with the Fermi level in mid-gap (1.02 eV at the valence-band top and 0.14 eV at the conduction-band bottom), under the conditions of growth that favour the defect most, with chemical potentials, counted from the elements at 0 K, of −0.21 eV for Ni and −4.16 eV for Ca, in equilibrium with solid CaS from the Materials Project and solid NiS. These energies put the crystal 7 meV per atom above its competing phases of other formulas, which is within the functional's error, so it is taken as level with them, which narrows the chemical potentials' range or fixes them.", "At a charge of −1 the defect can capture a hole from the valence-band top, which frees 2.02 eV. Its luminescence isn't settled, since its levels aren't, so these numbers are only for information. The atoms then move, by 10.5 amu^½ Å in mass-weighted distance, and give 0.84 eV to phonons, so the emission peaks at 1.18 eV. Of that relaxation, 0.21 eV is the correction for the cell's size, mostly for the ions' polarisation beyond it. The motion and its forces are only those within the cell. By the forces that set off that motion, the phonons' mean energy is 19 meV, and so the Huang–Rhys factor is 44. That makes the band 0.30 eV wide at half its height in the cold, and 0.50 eV at 300 K. The two states' parabolas cross 0.41 eV up, which is the classical barrier to capture without light. Any error in HSE06's gap passes into these energies.", "At a charge of −1 and −2 at least one starting structure didn't settle, or rearranged the whole cell, and is left out. Where Ni has a partly filled d or f shell, its levels are less sure, since r²SCAN misplaces such a shell. That near the conduction-band bottom, and at so high a charge, (−1/−2) may not lie in the gap at all, given the error of the correction for the cell's size."]}, "run_times": {"this_property": ["Our DFT code, r²SCAN single point (6 atoms, 72 k-points): 5 s on 4 vCPUs (Intel Xeon).", "Our DFT code, HSE06 single point (6 atoms, 72 k-points): 17 s on 16 vCPUs (AMD EPYC).", "Our DFT code, r²SCAN single point with band energies (6 atoms, 144 k-points, bands at 4 k-points): 5 s on 4 vCPUs (Intel Xeon).", "Our DFT code, r²SCAN DFPT Γ-point phonons, permittivity and Born charges with their ground state (6 atoms, 72 k-points, further k-points of its own for the field's response): 41 s on 4 vCPUs (Intel Xeon).", "pydefect, finite-size charge corrections, 24 runs: 2 to 3 s each on 4 vCPUs, summing to 53 s.", "Its runs, timed or not, include those on the perfect crystal, and any on an element, but not those behind its hull of competing phases."]}}